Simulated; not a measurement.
{"formula": "MnPt5Sb", "space_group": "P4/mmm", "property": "orbital make-up of the electronic states", "method": {"name": "r²SCAN, with Löwdin's projections of the states", "program": "our DFT code", "known_error": "In our tests on 61 crystals, our DFT code and VASP agreed within 0.05 eV on a centre and 1 point on a share nine times in ten, but another choice of orbitals often changes a share by 10 to 60% of itself, and typically moves a centre by 0.1 eV, or by 0.3 for an early metal's d and 0.7 for a metal's p."}, "notes": ["Our DFT code projects the states on free atoms' orbitals, made orthogonal by Löwdin's method, and our own script averages over energy, so counts and shares are approximate.", "A shell's centre is the mean energy of the middle 80% of its filled states, over all its element's atoms, and its marks are the means around their 10% and 90% points. Its count includes its share of the bonds, so a formally empty shell has one too.", "Energies are from the Fermi level, and states are counted down to −12 eV, or −17 for Sb 5s and Sb 5p. A shell may have gaps between its marks, so its centre is a mean and needn't be a level. Weight in a distant band can pull a mark far out, and the centre too.", "Densities of states are of both spins, and are converged to about 5%, except beside narrow peaks and in dips. Those at the Fermi level are averaged over about 0.1 eV, so beside a steep edge they take in its tail.", "The rest of the states lies in shells that aren't named, such as most elements' outer s, or in no orbital, as between the atoms. Most metals' empty p shells aren't projected on, so their neighbours' counts and shares take in part of that weight.", "These states are calculated without spin–orbit coupling, which would split Pt 5d and Sb 5p.", "The remaining notes are on the crystal's structure and ground state.", "r²SCAN can give a metal moments that are too large, or that the real one lacks, and can choose the wrong order."], "values": {"filled_shells": {"Mn 3d": {"electrons_per_atom": 5.4, "centre_eV": -2.85, "lower_mark_eV": -5.1, "upper_mark_eV": -1.0}, "Pt 5d": {"electrons_per_atom": 9.1, "centre_eV": -3.29, "lower_mark_eV": -5.7, "upper_mark_eV": -1.0}, "Sb 5s": {"electrons_per_atom": 1.6, "centre_eV": -10.48, "lower_mark_eV": -11.9, "upper_mark_eV": -3.6}, "Sb 5p": {"electrons_per_atom": 3.2, "centre_eV": -4.7, "lower_mark_eV": -7.2, "upper_mark_eV": -1.1}}, "states_at_the_fermi_level_per_eV_per_atom": 0.42, "mean_states_per_eV_per_atom_in_ranges_from_the_fermi_level": {"−1.5 to 0 eV": 0.96, "−0.3 to 0 eV": 0.57, "0 to 0.3 eV": 0.3, "0 to 1.5 eV": 0.34}, "shares_at_the_fermi_level_percent": {"Pt 5d": 67, "Sb 5p": 10, "Mn 3d": 7, "Sb 5s": 2, "the rest": 15}, "states_at_the_fermi_level_per_eV_per_atom_of_its_element": {"Mn 3d": 0.19, "Pt 5d": 0.39, "Sb 5s": 0.046, "Sb 5p": 0.28}}, "structure": {"cell": {"a": 3.941, "c": 7.597}, "sites": [["Mn", "1a", 0, 0, 0], ["Pt", "1c", 0.5, 0.5, 0], ["Pt", "4i", 0, 0.5, 0.2574], ["Sb", "1d", 0.5, 0.5, 0.5]], "relaxed_in": "r²SCAN", "starting_structure": "a calculated one, made by putting other elements into a structure from the Materials Project or the Crystallography Open Database and relaxing it with the learned potential PET-OMat"}, "ground_state": {"method": "r²SCAN", "program": "our DFT code", "energy_above_hull_meV_per_atom": 0, "magnetic_order": "ferromagnetic"}, "notes_on_the_results": {"notes": ["Within 1.5 eV of the Fermi level the density of states, per eV and atom and averaged over about 0.1 eV, is highest (1.43) at −1.10 eV. Within 1.5 eV of the Fermi level it is lowest (0.20) at +0.45 eV."]}, "run_times": {"this_property": ["Our DFT code, r²SCAN single point with density of states (7 atoms, 405 k-points, 2,601-point k-mesh for the density of states, spin-polarised): 28 s on 16 vCPUs (AMD EPYC)."]}}